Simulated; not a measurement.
{"formula": "Cs3NpCl6", "space_group": "C2/m", "property": "Bader charges", "method": {"name": "r²SCAN+U (U = 1 eV on Np), with Bader's analysis of the density", "program": "our DFT code", "known_error": "In our tests on over 100 crystals, our DFT code's and VASP's mean charges of an element differed by 0.01 e in the median, and by about 0.3 e at most, in perchlorates, where our DFT code's match a calculation with all the electrons."}, "notes": ["A Bader charge is not an oxidation state: in a salt it's usually smaller, and in an alloy it also counts how the atoms share the space.", "Our own script averages the atoms' charges, and gives any maximum of the density on a bond between two like atoms of a non-metal or metalloid to those atoms.", "The values leave out spin–orbit coupling.", "The remaining notes are on the crystal's structure and ground state.", "The ground state's moments on neptunium are the spins alone, without the orbital moments that spin–orbit coupling brings. The real moments on neptunium, and their order, may be quite different, or they may vanish.", "With spin–orbit coupling a gap in r²SCAN+U is usually too narrow, so it needn't be nearer the real one than the gap without.", "r²SCAN+U can choose the wrong magnetic order, or give one to a crystal that really has none."], "caution": "The crystal's structure or ground state is in some doubt; see the notes after the results.", "values": {"mean_charges_e": {"Cs": 0.89, "Np": 2.11, "Cl": -0.79}, "mean_basin_volumes_Å3": {"Cs": 40.6, "Np": 21.1, "Cl": 38.5}}, "structure": {"cell": {"a": 13.97, "b": 8.064, "c": 8.511, "beta": 122.25}, "sites": [["Cs", "2a", 0, 0, 0], ["Cs", "4i", 0.2417, 0, 0.7276], ["Np", "2d", 0, 0.5, 0.5], ["Cl", "4i", 0.2869, 0, 0.178], ["Cl", "8j", 0.073, 0.2634, 0.3542]], "relaxed_in": "r²SCAN+U (U = 1 eV on Np)", "starting_structure": "a calculated one from the Alexandria database"}, "ground_state": {"method": "r²SCAN+U", "program": "our DFT code", "energy_above_hull_meV_per_atom": 27, "magnetic_order": "ferromagnetic", "kind_of_order_is_decided_in_this_method": false}, "notes_on_the_results": {"notes": ["The basins leave out 8% of the cell, where the density is under 0.001 electrons per bohr³.", "The remaining notes are on the crystal's structure and ground state.", "The crystal lies 27 meV per atom above another structure of this formula, one built by analogy with a form of Cs₃PrCl₆, in space group C2/c.", "The magnetic order is undecided, since the lowest states are too close to rank with confidence. The spins lie 8.1 Å or more apart and hardly couple, so they would be paramagnetic at all but the lowest temperatures."]}, "run_times": {"this_property": ["Our DFT code, r²SCAN+U single point with Bader charges (10 atoms, 120 k-points, spin-polarised): 32 s on 16 vCPUs (Intel Xeon)."]}}